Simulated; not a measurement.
{"formula": "Fr5AmO6", "space_group": "C2/m", "property": "refractive index and optical absorption", "method": {"name": "r²SCAN by independent particles, moved to HSE06's gap, without excitons, local fields, phonons or spin–orbit coupling", "program": "dft", "known_error": "We have no test on magnets, and in our tests on 54 other crystals with direct gaps over 1.2 eV, it missed the refractive index measured below the gap by 3% on average."}, "notes": ["Spin–orbit coupling, which is left out, splits a partly filled f shell, and may change the gap and this spectrum markedly.", "The onsets share the error of HSE06's gap. We have no test on such magnets, and in our tests on four magnetic dioxides of actinides HSE06 missed the measured gap by 0.3 eV on average.", "Coordinates of k are in the reciprocal axes of the conventional cell.", "The remaining notes are on the crystal's structure and ground state.", "Nearly all the compounds of Am and Fr from which the hull is built are copies of like elements' compounds, so a missing competing phase is likelier than usual.", "A partly filled 5f shell has several states in r²SCAN, and a calculation can end in one that is up to 0.1 eV per atom above the lowest, with another gap and another ranking of the magnetic orders. In our tests against measurement, r²SCAN bound trivalent americium too weakly, by about 0.8 eV for each Am atom, and tetravalent by 0.4. So it can make americium divalent where it really isn't.", "The ground state's moments on americium are the spins alone, without the orbital moments that spin–orbit coupling brings. In trivalent americium, the usual kind, the orbital moment cancels the spin, so americium may really have no moment.", "r²SCAN puts the filled 5f levels of americium too high and the empty ones too low, so the real gap may be much wider than r²SCAN's, as it was by 1.5 to 2 eV in our tests of three dioxides.", "r²SCAN can choose the wrong magnetic order, or give one to a crystal that really has none."], "caution": "Some of these results are doubtful; see the notes after them.", "values": {"refractive_index_at_long_wavelengths": 1.99, "electronic_permittivity": 3.95, "refractive_index_at_589_nm": 1.9, "refractive_index_at_589_nm_by_polarisation": {"along b": 1.75, "at 3° from a": 1.88, "nearly perpendicular to the ab plane": 2.05}, "birefringence_at_long_wavelengths": 0.024, "birefringence_at_589_nm": 0.305, "abbe_number": null, "onset_of_direct_absorption_at_1_per_μm_eV": 1.98, "onset_above_band_gap_eV": 0.17, "onset_of_direct_absorption_at_10_per_μm_eV": 2.91, "direct_absorption_at_589_nm_per_μm": 3.4, "efficiency_of_an_ideal_solar_cell_0.5_μm_thick_by_direct_absorption_percent": 9.0}, "structure": {"cell": {"a": 7.225, "b": 12.658, "c": 6.984, "beta": 109.22}, "sites": [["Fr", "2a", 0, 0, 0], ["Fr", "4g", 0, 0.3375, 0], ["Fr", "4h", 0, 0.1665, 0.5], ["Am", "2d", 0, 0.5, 0.5], ["O", "4i", 0.3317, 0, 0.6905], ["O", "8j", 0.1727, 0.3887, 0.6766]], "relaxed_in": "r²SCAN", "starting_structure": "a guess, made by putting other elements into another crystal's structure, with its cell estimated from like compounds, by learned potentials and a fit to DFT's volumes"}, "ground_state": {"method": "r²SCAN", "program": "dft", "energy_above_hull_meV_per_atom": 0, "magnetic_order": "ferromagnetic", "kind_of_order_is_decided_in_this_method": false}, "notes_on_the_results": {"notes": ["Every transition is moved up by 1.42 eV, which makes the least direct gap 1.95 eV, as in HSE06. The band gap in HSE06 is 1.82 eV, and without phonons nothing is absorbed between the two.", "The transition across r²SCAN's least direct gap, at the zone-boundary point k = (0, 1, 0), is forbidden or nearly so: its Kane energy 2|p|²/m is under 0.01 eV. No transition at that point up to 3.0 eV higher has a mean Kane energy of 1 eV.", "The polarisations' onsets lie close together: their spread, from where one reaches 1 per μm to where all do, is 0.08 eV.", "Up to 9 eV, the mean ε₂, smoothed by 0.1 eV, has 7 peaks, of which the lowest in energy and the most prominent are 0.54 at 2.1 eV, 2.3 at 3.0 eV, 3.9 at 5.5 eV and 3.5 at 6.5 eV.", "Light of 589 nm lies above the direct gap, so the index there is the real part of a complex one, which we haven't tested and which can change fast with the wavelength. The mean index rises by 0.0233 from 656 to 486 nm, for an Abbe number of 38.6, which doesn't count, since the crystal absorbs at or near those wavelengths.", "Sunlight (AM1.5G) offers 19.2 mA/cm² above the band gap of 1.82 eV, of which a film 500 nm thick on a mirror, with no reflection at its front, absorbs 6.5 by direct transitions. With only the radiative loss of a perfect absorber with that gap, a film's efficiency would be 9.0%. That is as uncertain as the absorption near the edge.", "The shift exceeds the gap that it corrects, so the strength of the absorption near the edge is uncertain. Where that absorption is strong, the index is uncertain too, even at long wavelengths. In a magnet one shift for all transitions is crude, and those within an ion's own shell, which colour many such crystals, are missing. With Am, spin–orbit coupling could lower the edge by anything from almost nothing to about 1.2 eV, and no value from this spectrum is corrected for that. If p, d or f levels of Am form a band edge, spin–orbit coupling mixes them, which can brighten a weak or forbidden transition, though not one that parity forbids. r²SCAN misplaces the f levels of Am, so the transitions from or to them are unreliable.", "The remaining notes are on the crystal's structure and ground state.", "The magnetic order is undecided, since the lowest states are too close to rank with confidence.", "The gap depends on the order: in r²SCAN and on the same k-points, another state, with opposed spins and no net moment, has a gap that is 0.08 eV wider.", "Spin–orbit coupling takes the ground state's largest spin moment from 2.49 to 0.22 μB."]}, "run_times": {"this_property": ["HSE06 single point with band energies, 2 runs (12 atoms, 3×3×3 k-mesh, bands at 9 k-points, spin-polarised): 15 to 23 min each on 32 vCPUs (Intel Xeon).", "PBEsol+U single point, 5 runs (12 atoms, 12 k-points, spin-polarised): 25 to 38 s each on 4 vCPUs (Intel Xeon), summing to 2.6 min.", "PBEsol+U search for the lowest filling of the orbitals (12 atoms, 12 k-points, spin-polarised, light settings): 91 s on 4 vCPUs (Intel Xeon).", "HSE06 single point (12 atoms, 3×3×3 k-mesh, spin-polarised): 9.8 min on 16 vCPUs (Intel Xeon).", "r²SCAN single point with independent-particle optics, 2 runs (12 atoms, 120 k-points, spin-polarised): 31 s (1 k-point for the optics, 31 empty bands) and 12 min (68 empty bands, k·p interpolation between the k-points) on 16 vCPUs.", "Together these used 26 vCPU-hours."]}}